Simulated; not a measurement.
{"material": "amorphous BaO on InAs", "family": "amorphous insulators on silicon, germanium and other cubic channels", "design": {"channel": "InAs", "host": "Ba", "guest": null, "share": 0.2, "nitrogen": 0}, "what": "one periodic stack of amorphous BaO and InAs(001), with two interfaces", "formula": "Ba66In48As40O78", "method": "A stack is periodic, with two abrupt interfaces on InAs(001), and has no native oxide, interlayer, hydrogen or fixed charge. Both of the channel's faces end in In. The insulator has just enough extra anions to take the electrons of the faces' cut bonds. The insulator was melted and quenched between the faces by the learned potential PET-MAD, with every mass set to 25 u, under restraints that keep the channel whole, its back bonds free of anions, the anions apart and the film unpolarised. Then r²SCAN relaxed it for up to about eight steps at one k-point, with the channel's inner planes held, and lined up the two sides by the potentials at their atoms. The insulator's edges are medians over 6 cells of the glass alone, which PET-MAD quenched and r²SCAN relaxed. They are from PBE0 with 1/ε∞ of exact exchange, in one snapshot of PET-MAD's zero-point and 300 K vibrations. The channel's edges are HSE06's at r²SCAN's lattice, with the valence edge raised as spin–orbit coupling raises r²SCAN's. The code is our DFT code, but for the channel's lattice and spin–orbit shift and the glass's ε∞, which are VASP's.", "check_against_measurements": {"summary": "This method failed its check, against internal photoemission from one group on 12 channels and photoemission from seven groups on silicon. Between channels, a change in the insulator's conduction edge over the channel's valence edge was 0.68 eV off (root mean square), where 0.5 was allowed and predicting no change gives 0.70. A change of insulator was 0.69 eV off for electrons, against 0.64, and 0.87 for holes, against 0.92. Without silica, both were about twice as far off as predicting no change. Against internal photoemission, the conduction edges of insulators other than silica lay 0.5 eV too low on silicon, on average, and 0.5 eV too high on germanium. Barriers for holes were 0.7 eV too high on average, and Al₂O₃'s and HfO₂'s on silicon 0.9 to 2.3 eV too high. Nine of the alloy channels weren't compared, SiGe among them. The channel's gap, which the barrier for electrons subtracts, is unchecked, as are the density, the permittivity and the bonds.", "properties": {}}, "caveats": ["The potential feels no long-range field, and it sets where the ions near the interface end up, and so the interface's dipole. Melting eight pairs again in r²SCAN moved their mean barriers by up to 0.7 eV, and the standard errors leave that out.", "A stack has a gap if r²SCAN gives it over 0.3 eV at its one k-point. The others are averaged in, and the mean is unsound if they are the majority.", "By our own rule, a cell is partly crystallised if its cations' strongest Bragg peak is over half a perfect crystal's. Glassy ones have 0.15 to 0.4 of it, and some lie between.", "The hybrid's gaps of these glasses can miss those of real films by about 2 eV either way. Silica's is 9.9 eV against a measured 8.9 (Afanas'ev and Stesmans, 2000)."], "this_stack": {"electron_barrier_ev": 2.318, "hole_barrier_ev": 1.142, "r2scan_gap_at_one_k_point_ev": 1.064}, "mean_of_all_stacks": {"electron_barrier_ev": 2.493, "hole_barrier_ev": 0.967, "percent_with_a_gap": 100.0}, "partly_crystallised": false, "strongest_bragg_peak_of_the_cations": 0.346, "mean_atom_of_the_channel_faces": {"bonds_to_insulator_anions": 2.062, "bonds_to_insulator_cations": 0.0, "bonds_along_the_face": 0.0, "share_with_under_four_bonds": 0.0}, "largest_force_left_ev_angstrom": 0.08, "quench_ps": 13.8, "structure_from_learned_potential": {"lattice_angstrom": [[12.219, 0.0, 0.0], [0.0, 12.219, 0.0], [0.0, 0.0, 41.218]], "sites_fractional": [["In", 0.9848, 0.9863, 0.3691], ["In", 0.2658, 0.2777, 0.3724], ["In", 0.0273, 0.5347, 0.3677], ["In", 0.2585, 0.7744, 0.3786], ["In", 0.5009, 0.9953, 0.3638], ["In", 0.6974, 0.2, 0.3771], ["In", 0.4855, 0.4856, 0.3691], ["In", 0.7752, 0.7738, 0.3707], ["As", 0.1262, 0.3787, 0.3339], ["As", 0.3698, 0.1329, 0.3345], ["As", 0.1299, 0.8768, 0.3355], ["As", 0.3697, 0.6333, 0.3368], ["As", 0.6276, 0.3654, 0.3373], ["As", 0.8661, 0.13, 0.3368], ["As", 0.6315, 0.8679, 0.3317], ["As", 0.8745, 0.6297, 0.3333], ["In", 0.9985, 0.2503, 0.2972], ["In", 0.2501, 0.0023, 0.2968], ["In", 0.0037, 0.7526, 0.2963], ["In", 0.2528, 0.5047, 0.2969], ["In", 0.4999, 0.2516, 0.2965], ["In", 0.7527, 0.0015, 0.2961], ["In", 0.497, 0.7456, 0.2967], ["In", 0.7497, 0.4979, 0.2971], ["As", 0.125, 0.125, 0.2594], ["As", 0.375, 0.375, 0.2594], ["As", 0.125, 0.625, 0.2594], ["As", 0.375, 0.875, 0.2594], ["As", 0.625, 0.125, 0.2594], ["As", 0.875, 0.375, 0.2594], ["As", 0.625, 0.625, 0.2594], ["As", 0.875, 0.875, 0.2594], ["In", 0.0, 0.0, 0.2223], ["In", 0.25, 0.25, 0.2223], ["In", 0.0, 0.5, 0.2223], ["In", 0.25, 0.75, 0.2223], ["In", 0.5, 0.0, 0.2223], ["In", 0.75, 0.25, 0.2223], ["In", 0.5, 0.5, 0.2223], ["In", 0.75, 0.75, 0.2223], ["As", 0.125, 0.375, 0.1853], ["As", 0.375, 0.125, 0.1853], ["As", 0.125, 0.875, 0.1853], ["As", 0.375, 0.625, 0.1853], ["As", 0.625, 0.375, 0.1853], ["As", 0.875, 0.125, 0.1853], ["As", 0.625, 0.875, 0.1853], ["As", 0.875, 0.625, 0.1853], ["In", 0.0, 0.25, 0.1482], ["In", 0.25, 0.0, 0.1482], ["In", 0.0, 0.75, 0.1482], ["In", 0.25, 0.5, 0.1482], ["In", 0.5, 0.25, 0.1482], ["In", 0.75, 0.0, 0.1482], ["In", 0.5, 0.75, 0.1482], ["In", 0.75, 0.5, 0.1482], ["As", 0.125, 0.125, 0.1112], ["As", 0.375, 0.375, 0.1112], ["As", 0.125, 0.625, 0.1112], ["As", 0.375, 0.875, 0.1112], ["As", 0.625, 0.125, 0.1112], ["As", 0.875, 0.375, 0.1112], ["As", 0.625, 0.625, 0.1112], ["As", 0.875, 0.875, 0.1112], ["In", 0.0023, 0.9989, 0.0745], ["In", 0.2534, 0.2454, 0.0736], ["In", 0.0065, 0.4944, 0.0753], ["In", 0.254, 0.7457, 0.0742], ["In", 0.4955, 0.0043, 0.0743], ["In", 0.7491, 0.2509, 0.0735], ["In", 0.5012, 0.5003, 0.0734], ["In", 0.7491, 0.7487, 0.0757], ["As", 0.1328, 0.375, 0.036], ["As", 0.3726, 0.1214, 0.0319], ["As", 0.1318, 0.8747, 0.0378], ["As", 0.3783, 0.6248, 0.0344], ["As", 0.6197, 0.3721, 0.0343], ["As", 0.8773, 0.1236, 0.0373], ["As", 0.6123, 0.865, 0.0402], ["As", 0.8793, 0.6224, 0.0409], ["In", 0.9979, 0.2596, 0.0014], ["In", 0.264, 0.9747, 0.9961], ["In", 0.9873, 0.7615, 0.0057], ["In", 0.2683, 0.4852, 0.9982], ["In", 0.4768, 0.2647, 0.995], ["In", 0.7518, 0.9771, 0.0084], ["In", 0.4902, 0.7633, 0.997], ["In", 0.7723, 0.4881, 0.0045], ["O", 0.1834, 0.9682, 0.9535], ["O", 0.9936, 0.0684, 0.6639], ["Ba", 0.0657, 0.7309, 0.7559], ["Ba", 0.4872, 0.0291, 0.487], ["O", 0.6142, 0.8636, 0.4741], ["O", 0.6263, 0.495, 0.7609], ["Ba", 0.1165, 0.4058, 0.7466], ["O", 0.5788, 0.0074, 0.7684], ["O", 0.9554, 0.2545, 0.4753], ["Ba", 0.9849, 0.0027, 0.9546], ["Ba", 0.2085, 0.7589, 0.9414], ["O", 0.4462, 0.9938, 0.5463], ["Ba", 0.7936, 0.7356, 0.6061], ["O", 0.4094, 0.7379, 0.7103], ["O", 0.0355, 0.4585, 0.8925], ["O", 0.5612, 0.4735, 0.5903], ["O", 0.1305, 0.3353, 0.6852], ["Ba", 0.7749, 0.7616, 0.9425], ["O", 0.7836, 0.6886, 0.5421], ["O", 0.8663, 0.8677, 0.9919], ["Ba", 0.0109, 0.4656, 0.464], ["Ba", 0.0863, 0.3023, 0.6253], ["O", 0.0572, 0.5487, 0.79], ["O", 0.9656, 0.8253, 0.6239], ["Ba", 0.8792, 0.5355, 0.6747], ["Ba", 0.5815, 0.2205, 0.5549], ["O", 0.5175, 0.5621, 0.4127], ["Ba", 0.0043, 0.6052, 0.8441], ["O", 0.793, 0.9833, 0.5763], ["Ba", 0.2609, 0.03, 0.4198], ["O", 0.8773, 0.3695, 0.9886], ["O", 0.3792, 0.8675, 0.9761], ["O", 0.5383, 0.731, 0.573], ["Ba", 0.1306, 0.0166, 0.7882], ["O", 0.7594, 0.5454, 0.9568], ["Ba", 0.9024, 0.2412, 0.7056], ["Ba", 0.8292, 0.56, 0.765], ["O", 0.754, 0.3746, 0.5424], ["Ba", 0.9765, 0.8431, 0.536], ["Ba", 0.7595, 0.3905, 0.6062], ["Ba", 0.4142, 0.928, 0.7404], ["O", 0.0068, 0.2139, 0.9539], ["Ba", 0.7531, 0.3035, 0.4804], ["O", 0.0542, 0.0225, 0.4141], ["O", 0.7905, 0.5294, 0.8273], ["O", 0.8747, 0.8862, 0.3929], ["Ba", 0.0824, 0.993, 0.6086], ["O", 0.4606, 0.4732, 0.671], ["Ba", 0.9923, 0.5103, 0.9522], ["Ba", 0.596, 0.4566, 0.8171], ["Ba", 0.9017, 0.5233, 0.5406], ["Ba", 0.099, 0.6583, 0.6103], ["O", 0.7036, 0.0141, 0.9625], ["O", 0.0115, 0.6697, 0.4858], ["O", 0.3568, 0.0469, 0.692], ["O", 0.3958, 0.8914, 0.3886], ["O", 0.9013, 0.0466, 0.9021], ["Ba", 0.7672, 0.214, 0.9524], ["Ba", 0.5002, 0.976, 0.8274], ["O", 0.2038, 0.5469, 0.9561], ["O", 0.7653, 0.2838, 0.8951], ["O", 0.6044, 0.0735, 0.3968], ["Ba", 0.2888, 0.5492, 0.4214], ["O", 0.979, 0.114, 0.8326], ["Ba", 0.4678, 0.6914, 0.8936], ["Ba", 0.9887, 0.2255, 0.8904], ["Ba", 0.2719, 0.117, 0.5456], ["O", 0.9121, 0.551, 0.6035], ["O", 0.2216, 0.4862, 0.4749], ["O", 0.8201, 0.7175, 0.8833], ["O", 0.1013, 0.6761, 0.6813], ["Ba", 0.7405, 0.4985, 0.4121], ["Ba", 0.7778, 0.949, 0.765], ["O", 0.7316, 0.7094, 0.4147], ["O", 0.0798, 0.8119, 0.8161], ["O", 0.7045, 0.6343, 0.6571], ["Ba", 0.2364, 0.4725, 0.9009], ["Ba", 0.2512, 0.5052, 0.6765], ["Ba", 0.7442, 0.1003, 0.8583], ["Ba", 0.0266, 0.7972, 0.4311], ["Ba", 0.5526, 0.502, 0.9525], ["Ba", 0.3248, 0.3077, 0.4726], ["O", 0.2005, 0.2352, 0.4164], ["O", 0.7688, 0.2545, 0.4184], ["Ba", 0.8775, 0.1447, 0.5438], ["O", 0.9153, 0.9169, 0.4797], ["Ba", 0.5616, 0.6045, 0.7114], ["O", 0.0626, 0.039, 0.5431], ["Ba", 0.7829, 0.4926, 0.889], ["O", 0.6141, 0.2513, 0.8232], ["O", 0.5539, 0.4983, 0.8904], ["O", 0.2202, 0.4793, 0.6189], ["O", 0.2627, 0.6629, 0.8839], ["O", 0.6662, 0.1178, 0.5039], ["Ba", 0.9475, 0.9111, 0.8563], ["O", 0.898, 0.2213, 0.599], ["O", 0.7975, 0.1596, 0.7557], ["Ba", 0.7922, 0.7173, 0.4771], ["O", 0.8711, 0.7605, 0.7405], ["O", 0.1281, 0.9201, 0.728], ["Ba", 0.3478, 0.8231, 0.5701], ["Ba", 0.7573, 0.0025, 0.4478], ["Ba", 0.9835, 0.2461, 0.4082], ["O", 0.7928, 0.5108, 0.4714], ["O", 0.7665, 0.9208, 0.8245], ["O", 0.1291, 0.6452, 0.3903], ["Ba", 0.3759, 0.3679, 0.5953], ["O", 0.5509, 0.2328, 0.9511], ["Ba", 0.9205, 0.2555, 0.795], ["O", 0.2505, 0.7798, 0.4308], ["Ba", 0.5715, 0.306, 0.6713], ["O", 0.5513, 0.0645, 0.8843], ["Ba", 0.2796, 0.7524, 0.8224], ["O", 0.9556, 0.4568, 0.4063], ["O", 0.1558, 0.7409, 0.553], ["Ba", 0.6013, 0.5659, 0.5399], ["O", 0.385, 0.391, 0.9759], ["O", 0.0099, 0.7212, 0.9577], ["Ba", 0.9668, 0.8542, 0.6863], ["Ba", 0.6462, 0.8926, 0.5428], ["O", 0.7722, 0.3384, 0.6679], ["O", 0.9258, 0.4313, 0.7295], ["Ba", 0.164, 0.123, 0.7017], ["O", 0.5587, 0.2076, 0.6194], ["Ba", 0.2063, 0.6793, 0.4971], ["O", 0.3984, 0.2828, 0.5333], ["Ba", 0.5293, 0.764, 0.4238], ["O", 0.3191, 0.9364, 0.799], ["O", 0.0784, 0.2095, 0.7582], ["Ba", 0.3959, 0.0655, 0.6327], ["Ba", 0.8046, 0.0843, 0.6294], ["Ba", 0.5156, 0.0175, 0.9411], ["O", 0.2812, 0.0995, 0.4791], ["Ba", 0.523, 0.6249, 0.6288], ["Ba", 0.2546, 0.8258, 0.6811], ["O", 0.4951, 0.7713, 0.8414], ["O", 0.2703, 0.8931, 0.6211], ["Ba", 0.7031, 0.7337, 0.8347], ["O", 0.5578, 0.7145, 0.9538], ["Ba", 0.5504, 0.273, 0.8862], ["Ba", 0.06, 0.0798, 0.4794], ["O", 0.3746, 0.3844, 0.3924], ["O", 0.2469, 0.1841, 0.6076], ["Ba", 0.6071, 0.208, 0.7648]]}, "structure_after_r2scan": {"lattice_angstrom": [[12.219, 0.0, 0.0], [0.0, 12.219, 0.0], [0.0, 0.0, 41.218]], "sites_fractional": [["In", 0.9803, 0.9837, 0.3687], ["In", 0.2617, 0.2761, 0.3708], ["In", 0.0249, 0.5311, 0.3665], ["In", 0.2546, 0.7708, 0.378], ["In", 0.4985, 0.9932, 0.3631], ["In", 0.6938, 0.2005, 0.3765], ["In", 0.4844, 0.4845, 0.3682], ["In", 0.7703, 0.7706, 0.3703], ["As", 0.1242, 0.378, 0.332], ["As", 0.3688, 0.1315, 0.3335], ["As", 0.1277, 0.8761, 0.3349], ["As", 0.3687, 0.633, 0.3361], ["As", 0.6264, 0.3649, 0.336], ["As", 0.8635, 0.1294, 0.3363], ["As", 0.6299, 0.8675, 0.3309], ["As", 0.8728, 0.6293, 0.3324], ["In", 0.996, 0.248, 0.2973], ["In", 0.2487, 0.0005, 0.2968], ["In", 0.0029, 0.7523, 0.2965], ["In", 0.2531, 0.5045, 0.2969], ["In", 0.4989, 0.2507, 0.2964], ["In", 0.7523, 0.0008, 0.2963], ["In", 0.4962, 0.7448, 0.2967], ["In", 0.7484, 0.4968, 0.2972], ["As", 0.125, 0.125, 0.2594], ["As", 0.375, 0.375, 0.2594], ["As", 0.125, 0.625, 0.2594], ["As", 0.375, 0.875, 0.2594], ["As", 0.625, 0.125, 0.2594], ["As", 0.875, 0.375, 0.2594], ["As", 0.625, 0.625, 0.2594], ["As", 0.875, 0.875, 0.2594], ["In", 0.0, 0.0, 0.2223], ["In", 0.25, 0.25, 0.2223], ["In", 0.0, 0.5, 0.2223], ["In", 0.25, 0.75, 0.2223], ["In", 0.5, 0.0, 0.2223], ["In", 0.75, 0.25, 0.2223], ["In", 0.5, 0.5, 0.2223], ["In", 0.75, 0.75, 0.2223], ["As", 0.125, 0.375, 0.1853], ["As", 0.375, 0.125, 0.1853], ["As", 0.125, 0.875, 0.1853], ["As", 0.375, 0.625, 0.1853], ["As", 0.625, 0.375, 0.1853], ["As", 0.875, 0.125, 0.1853], ["As", 0.625, 0.875, 0.1853], ["As", 0.875, 0.625, 0.1853], ["In", 0.0, 0.25, 0.1482], ["In", 0.25, 0.0, 0.1482], ["In", 0.0, 0.75, 0.1482], ["In", 0.25, 0.5, 0.1482], ["In", 0.5, 0.25, 0.1482], ["In", 0.75, 0.0, 0.1482], ["In", 0.5, 0.75, 0.1482], ["In", 0.75, 0.5, 0.1482], ["As", 0.125, 0.125, 0.1112], ["As", 0.375, 0.375, 0.1112], ["As", 0.125, 0.625, 0.1112], ["As", 0.375, 0.875, 0.1112], ["As", 0.625, 0.125, 0.1112], ["As", 0.875, 0.375, 0.1112], ["As", 0.625, 0.625, 0.1112], ["As", 0.875, 0.875, 0.1112], ["In", 0.0012, 0.9996, 0.0739], ["In", 0.252, 0.2469, 0.0731], ["In", 0.0054, 0.4956, 0.0748], ["In", 0.2537, 0.7463, 0.0737], ["In", 0.4947, 0.005, 0.074], ["In", 0.7491, 0.2514, 0.0733], ["In", 0.5006, 0.5005, 0.0731], ["In", 0.7503, 0.7478, 0.0754], ["As", 0.131, 0.3761, 0.0359], ["As", 0.3726, 0.1238, 0.0325], ["As", 0.1319, 0.8758, 0.0377], ["As", 0.3782, 0.6256, 0.0345], ["As", 0.6211, 0.3737, 0.0347], ["As", 0.8772, 0.1267, 0.037], ["As", 0.614, 0.8663, 0.0408], ["As", 0.8792, 0.6228, 0.0401], ["In", 0.9949, 0.2642, 0.0], ["In", 0.2635, 0.9794, 0.9961], ["In", 0.9868, 0.7638, 0.0047], ["In", 0.2669, 0.4855, 0.9979], ["In", 0.4793, 0.2661, 0.9954], ["In", 0.7515, 0.9798, 0.008], ["In", 0.4902, 0.7677, 0.9977], ["In", 0.7725, 0.488, 0.003], ["O", 0.1894, 0.9757, 0.9525], ["O", 0.9769, 0.0491, 0.6643], ["Ba", 0.0527, 0.7327, 0.7592], ["Ba", 0.4787, 0.0216, 0.4872], ["O", 0.6046, 0.8547, 0.4727], ["O", 0.6082, 0.4729, 0.762], ["Ba", 0.0993, 0.4064, 0.7435], ["O", 0.5693, 0.0216, 0.7682], ["O", 0.9505, 0.2467, 0.4733], ["Ba", 0.9888, 0.0061, 0.9536], ["Ba", 0.212, 0.7626, 0.942], ["O", 0.4329, 0.9756, 0.5443], ["Ba", 0.7805, 0.7206, 0.6053], ["O", 0.3987, 0.7419, 0.7169], ["O", 0.0387, 0.4655, 0.8915], ["O", 0.5516, 0.4331, 0.598], ["O", 0.1007, 0.3227, 0.6827], ["Ba", 0.7704, 0.7705, 0.9425], ["O", 0.7607, 0.6716, 0.5392], ["O", 0.8697, 0.8741, 0.9919], ["Ba", 0.0084, 0.4609, 0.4632], ["Ba", 0.0715, 0.283, 0.6235], ["O", 0.0292, 0.538, 0.7883], ["O", 0.95, 0.8102, 0.6237], ["Ba", 0.8644, 0.5245, 0.6745], ["Ba", 0.5704, 0.2006, 0.556], ["O", 0.5134, 0.5559, 0.4125], ["Ba", 0.989, 0.6058, 0.8428], ["O", 0.7833, 0.952, 0.5733], ["Ba", 0.2565, 0.0273, 0.4182], ["O", 0.8747, 0.3708, 0.9852], ["O", 0.3785, 0.8713, 0.9775], ["O", 0.5182, 0.7044, 0.5732], ["Ba", 0.1179, 0.0232, 0.7895], ["O", 0.7543, 0.5527, 0.9567], ["Ba", 0.8885, 0.2328, 0.703], ["Ba", 0.8134, 0.5537, 0.7646], ["O", 0.7337, 0.3731, 0.5402], ["Ba", 0.9671, 0.8281, 0.5351], ["Ba", 0.7698, 0.3698, 0.6029], ["Ba", 0.4029, 0.9353, 0.7422], ["O", 0.0103, 0.2141, 0.9536], ["Ba", 0.7472, 0.2956, 0.4806], ["O", 0.0495, 0.0205, 0.4132], ["O", 0.7736, 0.5395, 0.8276], ["O", 0.8708, 0.8825, 0.3917], ["Ba", 0.0614, 0.9768, 0.6101], ["O", 0.4374, 0.4773, 0.6739], ["Ba", 0.9908, 0.5164, 0.9498], ["Ba", 0.5794, 0.4647, 0.8192], ["Ba", 0.8901, 0.5175, 0.5374], ["Ba", 0.0831, 0.647, 0.6103], ["O", 0.6998, 0.0074, 0.9621], ["O", 0.007, 0.6645, 0.4846], ["O", 0.3362, 0.0342, 0.691], ["O", 0.3921, 0.8888, 0.3869], ["O", 0.8916, 0.0593, 0.9034], ["Ba", 0.769, 0.2044, 0.9483], ["Ba", 0.4945, 0.9943, 0.8266], ["O", 0.2038, 0.5486, 0.9559], ["O", 0.7586, 0.2927, 0.8936], ["O", 0.6009, 0.0744, 0.3955], ["Ba", 0.2822, 0.5411, 0.4206], ["O", 0.9802, 0.1241, 0.8341], ["Ba", 0.477, 0.7052, 0.8926], ["Ba", 0.9872, 0.2342, 0.8891], ["Ba", 0.2597, 0.0989, 0.5454], ["O", 0.8984, 0.5419, 0.5996], ["O", 0.2217, 0.4814, 0.4753], ["O", 0.8089, 0.7261, 0.8834], ["O", 0.0913, 0.6627, 0.6795], ["Ba", 0.7399, 0.491, 0.4108], ["Ba", 0.7653, 0.9574, 0.7637], ["O", 0.7249, 0.7061, 0.4136], ["O", 0.0699, 0.8033, 0.8192], ["O", 0.6922, 0.6287, 0.6576], ["Ba", 0.2397, 0.4826, 0.8996], ["Ba", 0.228, 0.4899, 0.6736], ["Ba", 0.7395, 0.1157, 0.855], ["Ba", 0.0207, 0.7919, 0.431], ["Ba", 0.5469, 0.5089, 0.9533], ["Ba", 0.3177, 0.2959, 0.4725], ["O", 0.1977, 0.2336, 0.4146], ["O", 0.762, 0.2631, 0.4168], ["Ba", 0.8621, 0.1133, 0.5418], ["O", 0.9074, 0.9064, 0.4778], ["Ba", 0.5385, 0.5966, 0.7153], ["O", 0.0541, 0.0196, 0.5408], ["Ba", 0.7691, 0.5019, 0.8889], ["O", 0.5929, 0.259, 0.8248], ["O", 0.5459, 0.5045, 0.8916], ["O", 0.1932, 0.4621, 0.6155], ["O", 0.274, 0.6746, 0.8862], ["O", 0.6629, 0.1071, 0.503], ["Ba", 0.9407, 0.9183, 0.8578], ["O", 0.8858, 0.1946, 0.596], ["O", 0.7916, 0.1645, 0.757], ["Ba", 0.7814, 0.707, 0.4761], ["O", 0.8585, 0.7575, 0.7432], ["O", 0.1135, 0.9119, 0.7288], ["Ba", 0.3343, 0.8091, 0.5718], ["Ba", 0.748, 0.9927, 0.4483], ["Ba", 0.9791, 0.2405, 0.4093], ["O", 0.7973, 0.5005, 0.4694], ["O", 0.7676, 0.9343, 0.824], ["O", 0.1281, 0.6418, 0.3881], ["Ba", 0.3443, 0.3666, 0.5871], ["O", 0.5505, 0.229, 0.952], ["Ba", 0.9192, 0.2632, 0.7933], ["O", 0.2475, 0.774, 0.4295], ["Ba", 0.5626, 0.3178, 0.6575], ["O", 0.5522, 0.0712, 0.885], ["Ba", 0.2772, 0.7675, 0.8251], ["O", 0.955, 0.4534, 0.405], ["O", 0.1477, 0.7283, 0.5524], ["Ba", 0.5876, 0.5337, 0.5438], ["O", 0.385, 0.3908, 0.9767], ["O", 0.0105, 0.7274, 0.9567], ["Ba", 0.9532, 0.8393, 0.6868], ["Ba", 0.629, 0.8626, 0.5418], ["O", 0.7643, 0.3366, 0.6648], ["O", 0.9075, 0.4207, 0.7292], ["Ba", 0.1453, 0.11, 0.7022], ["O", 0.5804, 0.1574, 0.6176], ["Ba", 0.203, 0.6746, 0.4972], ["O", 0.389, 0.2683, 0.5308], ["Ba", 0.5208, 0.7591, 0.4228], ["O", 0.3076, 0.9516, 0.8022], ["O", 0.0744, 0.2076, 0.7577], ["Ba", 0.3853, 0.0552, 0.6334], ["Ba", 0.7771, 0.0606, 0.6264], ["Ba", 0.5115, 0.018, 0.9411], ["O", 0.2724, 0.0898, 0.4771], ["Ba", 0.5131, 0.6094, 0.6307], ["Ba", 0.2447, 0.8161, 0.6836], ["O", 0.4937, 0.7829, 0.839], ["O", 0.2559, 0.8872, 0.6218], ["Ba", 0.7008, 0.747, 0.8322], ["O", 0.5532, 0.7201, 0.954], ["Ba", 0.541, 0.2768, 0.8875], ["Ba", 0.0529, 0.0684, 0.4791], ["O", 0.3719, 0.3822, 0.3896], ["O", 0.2494, 0.1863, 0.6038], ["Ba", 0.6021, 0.2286, 0.7641]]}, "definitions": "The barrier for holes is the channel's valence edge less the insulator's, and that for electrons is the insulator's conduction edge less the channel's. By our own rule, the glass's valence edge passes over one filled level for every 20 anions, which in oxides usually puts it 0.2 to 0.7 eV under the highest, and with nitrogen can put it further. Its conduction edge passes over up to as many empty levels that are spread over fewer than ten atoms.", "run_times": ["r²SCAN and HSE06 on the channel's crystal in our DFT code (8 atoms): 52 s on 16 vCPUs (AMD EPYC).", "melt, quench and vibrations of the glass with PET-MAD, 6 runs (88 atoms): 935 to 1,506 s each on 4 vCPUs (AMD EPYC).", "r²SCAN relaxation of the glass in our DFT code, 6 runs (88 atoms): 201 to 2,735 s each on 16 vCPUs (AMD EPYC, Intel Xeon).", "levels of the glass in our DFT code, once with HSE06 and twice with dielectric-dependent PBE0, 6 runs (88 atoms): 299 to 526 s each on 16 vCPUs (AMD EPYC, Intel Xeon).", "melt and quench of the insulator on the channel with PET-MAD, 10 runs (232 atoms): 557 to 1,295 s each on 16 vCPUs (AMD EPYC, Intel Xeon).", "r²SCAN relaxation of the stack in our DFT code, 10 runs (232 atoms): 447 to 1,431 s each on 16 vCPUs (AMD EPYC, Intel Xeon)."]}